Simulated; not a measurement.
{"material": "amorphous SiO₂/largely crystalline HfO₂ with an oxide layer of 50% Al and 50% Mg, at 3.6×10¹⁴ cations/cm²", "family": "thinner and thicker dipole layers between amorphous silica and largely crystalline hafnia", "design": {"dopant": "Mg", "codopant": "Al", "share": 50, "cations": 4}, "added_cations_1e14_per_cm2": {"Al": 1.81, "Mg": 1.81}, "method": "Learned potentials made this structure. NEP89 quenched the two films, and PET-MAD relaxed them, and then, with every mass set to 25 u, melted the middle of the stack at 5000 K, held it at 3200 K for 4.5 ps, cooled it to 1400 K in 9 ps and then to 100 K, and relaxed it. r²SCAN at 500 eV (PAW, Γ point, dipole correction) then relaxed it for up to 12 steps, towards 0.12 eV/Å. Atoms tagged 0 stayed where the potentials put them, and those tagged 2 moved as one body. The undoped stacks' and crystalline oxides' values were calculated beforehand in the DFT code, with the same PAW files. A threshold shift is the vacuum step of a blank, which is the same stack with a layer of HfO₂, less this stack's. The blank's layer has as many cations as this one. What HSE06 adds to the blank is taken from a blank with eight. No cell was tested for whether bonds still join the silica to the hafnia.", "check_against_measurements": "At this dose the method failed its check. With La, Al and Y, mean shifts from the blank were 0.165 V off, where predicting no shift gives 0.166, though the three came out in the measured order. From the stack with no layer, which wasn't the check's zero, they were 0.05 V off. The measured values were interpolated or scaled from other doses, and the other elements and quantities are unchecked at this one. Measured with Al alone, in other stacks: +40 mV for each 10¹⁴/cm² (Suarez-Segovia et al., IEEE Electron Device Letters), and +0.12 V for 0.56 nm of its oxide (Zheng et al., IEEE Transactions on Electron Devices, 2022). Measured with Mg alone, in other stacks: −0.2 V (Ritzenthaler et al., ICICDT 2015) and −0.5 V (Sato et al., VLSI Symposium 2008), both at unknown doses.", "limits": "There is no silicon channel, gate metal or fixed charge, and the layer was put at the interface by hand. The potentials have no explicit long-range electrostatics. PET-MAD's energies favour large dipoles more than r²SCAN's do, so it probably exaggerates differences between layers. The slab's free faces can set its gap. The melt's height is fixed by an assumed volume for each oxide, which the added thickness mostly repeats.", "note": "This is one small glass. Its step scatters from glass to glass by 0.6 to 1.2 V, depending on the layer, so only the mean of many is a prediction. A state's shares are as the DFT code divides it among the atoms, and another division would give other shares.", "zero_of_the_shifts": "The blank only adds HfO₂ to HfO₂, which should shift nothing, yet its vacuum step lies 0.21 ± 0.05 V from that of the stack with no layer, for an unknown cause. So the zero of these shifts is unsure by about that much, and those from the blank were mostly more negative than the measured ones. This layer's mean shift is negative from the blank and positive from the stack with no layer, so the calculation doesn't show which way it moves a threshold.", "threshold_shift_of_all_cells_V": {"mean": -0.054, "standard_error": 0.075, "cells": 126, "mean_from_the_stack_with_no_layer": 0.156}, "r2SCAN": {"vacuum_step_hafnia_less_silica_eV": -0.948, "slab_gap_eV": 4.298, "highest_filled_state_shares": {"O": 0.95, "Si": 0.03, "Hf": 0.0, "Al": 0.0, "Mg": 0.02}, "lowest_empty_state_shares": {"O": 0.38, "Si": 0.0, "Hf": 0.62, "Al": 0.0, "Mg": 0.0}, "threshold_shift_V": -0.039, "largest_force_left_eV_per_angstrom": 0.245, "dopants": {"Al": {"effective_coordination_number": 4.19, "oxygen_bond_angstrom": 1.785, "share_of_its_oxygens_on_Si": 0.56, "share_of_its_oxygens_on_Hf": 0.67}, "Mg": {"effective_coordination_number": 4.11, "oxygen_bond_angstrom": 2.02, "share_of_its_oxygens_on_Si": 0.67, "share_of_its_oxygens_on_Hf": 0.44}}, "Si_O_Si_bridges": 42, "oxygens_on_one_Si": 12, "O_O_bonds": 0}, "structure_from_the_learned_potentials": {"cell_angstrom": [10.5, 10.5, 28.0], "elements": "O O Si O O O O O O Si Si O Si Si Si O O O Si O O O Si O O O Si Si O O Si O O O Si O Si O O Si O O O O O Si O Si O Si Si O O Si Si Si O O O O O Si O O O O Si Si O O O O Hf Hf O Hf O O Hf O Hf O O Hf Hf O Hf O Hf O O O O O O Hf O O O O O Hf O Hf O O Hf Hf O O Hf O O O O O O O O O Hf O O O O Hf O O Hf Hf Hf O O Hf O Hf Hf O O O O O Hf O Al O Mg O O O O Al Mg", "tags": "100001000111110101000100000111101001000111011101100111001001000100101010111212121111222121222211111122111121212122212122121122121111222222221122111111111", "positions_angstrom": [[5.29, 4.6, 10.452], [2.27, 1.735, 8.679], [4.449, 5.534, 6.482], [8.019, 7.15, 5.489], [8.524, 3.012, 6.713], [10.484, 5.397, 11.015], [5.318, 6.712, 5.741], [0.569, 9.319, 8.929], [6.514, 10.289, 7.979], [2.998, 0.805, 9.773], [2.386, 6.809, 12.395], [5.974, 9.348, 10.165], [1.899, 2.766, 11.446], [2.539, 1.928, 13.999], [6.81, 8.898, 8.797], [9.511, 4.802, 13.728], [5.598, 1.404, 6.116], [8.352, 8.969, 9.394], [6.651, 0.181, 6.381], [6.735, 7.722, 7.687], [9.37, 0.597, 8.133], [8.515, 5.183, 16.226], [8.494, 4.187, 7.826], [1.124, 5.967, 8.605], [9.398, 8.479, 7.18], [2.342, 7.92, 7.458], [1.857, 1.486, 7.091], [0.098, 4.836, 12.548], [4.475, 1.091, 10.313], [2.111, 8.363, 12.338], [9.117, 5.898, 14.937], [7.057, 4.287, 8.526], [5.024, 4.492, 13.112], [2.818, 5.676, 6.388], [5.484, 4.293, 8.871], [2.984, 2.757, 12.656], [4.62, 2.615, 6.614], [8.17, 0.663, 5.944], [8.886, 5.684, 7.41], [6.737, 7.211, 13.59], [1.64, 8.557, 14.992], [6.526, 6.369, 12.168], [1.88, 10.378, 6.859], [3.443, 6.498, 13.646], [0.517, 3.239, 12.274], [1.36, 5.362, 10.08], [4.791, 5.529, 8.077], [4.592, 5.476, 14.327], [6.514, 8.792, 13.671], [1.972, 9.331, 8.093], [1.638, 6.504, 7.138], [7.203, 3.682, 11.948], [3.918, 9.929, 13.936], [6.048, 4.81, 11.881], [9.27, 1.555, 6.809], [6.573, 7.714, 6.067], [2.492, 6.255, 10.889], [0.367, 1.914, 6.532], [4.869, 4.063, 5.882], [7.134, 1.429, 10.214], [4.868, 2.918, 8.216], [9.285, 6.987, 6.528], [3.149, 9.836, 9.085], [10.306, 6.885, 15.404], [9.59, 3.572, 8.854], [6.321, 9.27, 5.594], [5.952, 0.459, 10.635], [9.541, 9.507, 8.436], [1.923, 1.218, 10.964], [3.066, 2.214, 6.294], [2.009, 3.864, 10.265], [0.346, 6.641, 6.136], [8.293, 4.693, 18.162], [7.27, 1.924, 16.432], [10.219, 0.419, 18.903], [3.173, 0.679, 20.974], [1.166, 2.977, 17.625], [8.422, 9.77, 20.495], [5.202, 10.161, 18.189], [6.671, 7.366, 22.508], [10.119, 1.5, 13.878], [6.693, 0.732, 18.857], [1.312, 2.707, 14.786], [2.702, 3.339, 16.375], [10.172, 5.926, 20.985], [3.168, 4.552, 22.459], [8.426, 3.262, 22.081], [1.736, 5.221, 16.415], [4.924, 8.513, 22.079], [8.448, 0.278, 16.85], [1.424, 7.042, 20.693], [4.921, 1.797, 20.688], [4.923, 7.045, 20.69], [3.17, 9.803, 22.442], [3.888, 2.981, 17.907], [8.262, 9.585, 18.409], [6.811, 1.828, 14.417], [9.23, 2.227, 15.493], [8.716, 2.761, 17.991], [10.025, 5.688, 18.804], [10.171, 7.365, 22.508], [3.173, 5.926, 20.985], [3.188, 10.459, 18.641], [10.259, 1.726, 17.265], [3.674, 1.941, 15.11], [0.871, 0.036, 16.625], [6.672, 5.929, 20.982], [4.975, 4.506, 18.395], [10.176, 2.112, 22.502], [4.103, 4.76, 15.659], [8.423, 8.516, 22.08], [5.73, 0.38, 16.341], [8.428, 4.521, 20.502], [1.427, 1.796, 20.683], [1.418, 9.768, 20.495], [6.474, 3.584, 17.314], [6.675, 9.808, 22.451], [9.772, 8.573, 17.657], [4.928, 9.769, 20.496], [10.177, 4.554, 22.459], [1.378, 9.619, 18.381], [3.173, 2.109, 22.508], [6.663, 5.658, 18.868], [1.223, 5.866, 13.16], [4.918, 4.518, 20.502], [4.922, 3.262, 22.083], [8.23, 6.968, 14.116], [6.673, 4.555, 22.453], [1.44, 5.876, 18.208], [10.316, 8.966, 15.698], [5.675, 10.469, 14.265], [1.615, 0.621, 13.555], [8.421, 7.045, 20.691], [10.174, 0.677, 20.975], [6.672, 2.115, 22.504], [1.423, 8.512, 22.079], [6.672, 0.68, 20.976], [3.175, 7.362, 22.511], [10.172, 9.806, 22.45], [8.424, 1.796, 20.688], [9.665, 10.139, 14.281], [3.341, 5.684, 18.839], [1.425, 3.261, 22.081], [1.423, 4.517, 20.5], [7.199, 2.056, 12.666], [1.778, 7.775, 17.866], [1.719, 6.591, 15.068], [6.041, 0.694, 12.309], [8.897, 1.749, 12.351], [6.496, 8.702, 18.124], [5.789, 6.484, 14.697], [2.302, 9.468, 13.666], [8.641, 2.6, 10.305]]}, "structure_after_r2SCAN": {"cell_angstrom": [10.5, 10.5, 28.0], "elements": "O O Si O O O O O O Si Si O Si Si Si O O O Si O O O Si O O O Si Si O O Si O O O Si O Si O O Si O O O O O Si O Si O Si Si O O Si Si Si O O O O O Si O O O O Si Si O O O O Hf Hf O Hf O O Hf O Hf O O Hf Hf O Hf O Hf O O O O O O Hf O O O O O Hf O Hf O O Hf Hf O O Hf O O O O O O O O O Hf O O O O Hf O O Hf Hf Hf O O Hf O Hf Hf O O O O O Hf O Al O Mg O O O O Al Mg", "tags": "100001000111110101000100000111101001000111011101100111001001000100101010111212121111222121222211111122111121212122212122121122121111222222221122111111111", "positions_angstrom": [[5.404, 4.562, 10.481], [2.27, 1.735, 8.679], [4.449, 5.534, 6.482], [8.019, 7.15, 5.489], [8.524, 3.012, 6.713], [10.523, 5.399, 10.961], [5.318, 6.712, 5.741], [0.569, 9.319, 8.929], [6.514, 10.289, 7.979], [2.95, 0.782, 9.772], [2.641, 6.505, 12.409], [5.904, 9.276, 10.118], [1.862, 2.735, 11.324], [2.815, 1.612, 13.655], [6.81, 8.898, 8.797], [9.461, 4.781, 13.541], [5.598, 1.404, 6.116], [8.346, 8.984, 9.396], [6.651, 0.181, 6.381], [6.735, 7.722, 7.687], [9.37, 0.597, 8.133], [8.533, 4.766, 16.03], [8.494, 4.187, 7.826], [1.124, 5.967, 8.605], [9.398, 8.479, 7.18], [2.342, 7.92, 7.458], [1.857, 1.486, 7.091], [0.138, 4.804, 12.471], [4.426, 1.083, 10.297], [2.723, 8.073, 12.277], [9.19, 5.667, 14.907], [7.057, 4.287, 8.526], [5.351, 4.236, 13.163], [2.818, 5.676, 6.388], [5.484, 4.293, 8.871], [3.056, 2.669, 12.423], [4.62, 2.615, 6.614], [8.17, 0.663, 5.944], [8.886, 5.684, 7.41], [6.907, 7.102, 13.62], [1.518, 8.15, 14.62], [6.824, 6.158, 12.245], [1.88, 10.378, 6.859], [3.573, 5.997, 13.719], [0.561, 3.21, 12.23], [1.388, 5.304, 10.041], [4.791, 5.529, 8.077], [4.867, 5.184, 14.384], [6.609, 8.657, 13.543], [1.972, 9.331, 8.093], [1.638, 6.504, 7.138], [7.399, 3.465, 11.808], [4.038, 9.33, 14.457], [6.28, 4.628, 11.878], [9.27, 1.555, 6.809], [6.573, 7.714, 6.067], [2.628, 5.987, 10.877], [0.367, 1.914, 6.532], [4.869, 4.063, 5.882], [7.123, 1.31, 10.36], [4.868, 2.918, 8.216], [9.285, 6.987, 6.528], [3.149, 9.836, 9.085], [10.462, 6.435, 15.469], [9.59, 3.572, 8.854], [6.321, 9.27, 5.594], [5.859, 0.363, 10.628], [9.541, 9.507, 8.436], [1.782, 1.171, 10.882], [3.066, 2.214, 6.294], [1.923, 3.762, 10.096], [0.346, 6.641, 6.136], [8.546, 4.132, 17.949], [7.654, 1.432, 16.18], [10.507, -0.059, 18.583], [3.441, 0.14, 20.652], [1.529, 2.545, 17.384], [8.69, 9.232, 20.174], [5.435, 9.651, 17.916], [6.939, 6.827, 22.187], [10.369, 1.083, 13.55], [7.018, 0.16, 18.567], [1.628, 2.21, 14.612], [3.046, 2.869, 16.11], [10.44, 5.388, 20.664], [3.436, 4.014, 22.137], [8.694, 2.723, 21.76], [2.074, 4.683, 16.088], [5.192, 7.975, 21.758], [8.759, -0.367, 16.438], [1.692, 6.504, 20.371], [5.189, 1.258, 20.367], [5.191, 6.506, 20.369], [3.438, 9.264, 22.12], [4.205, 2.446, 17.616], [8.482, 9.071, 18.114], [7.103, 1.5, 14.229], [9.595, 1.738, 15.227], [9.086, 2.217, 17.681], [10.288, 5.138, 18.5], [10.439, 6.826, 22.186], [3.441, 5.387, 20.664], [3.413, 9.871, 18.303], [10.667, 1.247, 16.977], [4.09, 1.571, 14.614], [1.103, -0.494, 16.317], [6.94, 5.39, 20.661], [5.257, 4.048, 17.988], [10.444, 1.573, 22.18], [4.595, 4.39, 15.768], [8.691, 7.978, 21.759], [6.019, 0.075, 16.185], [8.696, 3.982, 20.181], [1.695, 1.258, 20.362], [1.686, 9.23, 20.173], [6.807, 2.989, 17.166], [6.943, 9.27, 22.13], [10.067, 8.099, 17.484], [5.196, 9.231, 20.174], [10.445, 4.016, 22.138], [1.584, 9.002, 18.036], [3.44, 1.57, 22.187], [6.923, 5.161, 18.564], [1.314, 5.743, 13.103], [5.186, 3.98, 20.181], [5.19, 2.723, 21.762], [8.379, 6.991, 14.342], [6.941, 4.017, 22.132], [1.706, 5.271, 17.91], [10.26, 8.584, 15.415], [5.646, 10.29, 14.212], [2.023, 0.246, 13.227], [8.689, 6.507, 20.37], [10.442, 0.139, 20.654], [6.94, 1.576, 22.183], [1.691, 7.974, 21.758], [6.94, 0.141, 20.655], [3.443, 6.824, 22.19], [10.44, 9.268, 22.129], [8.692, 1.258, 20.367], [9.897, 9.766, 13.869], [3.591, 5.163, 18.546], [1.693, 2.722, 21.76], [1.691, 3.978, 20.179], [7.327, 1.744, 12.438], [2.036, 7.162, 17.399], [1.873, 6.324, 15.11], [5.899, 0.525, 12.276], [9.063, 1.485, 12.137], [6.722, 8.2, 17.748], [5.937, 6.342, 14.689], [2.56, 9.109, 13.656], [8.668, 2.526, 10.264]]}, "run_times": ["melt and quench of 2 cells with the learned potential PET-MAD, 64 runs (153 atoms): 1,910 to 5,342 s each on 4 vCPUs (AMD EPYC, Intel Xeon).", "r²SCAN relaxation, 128 runs (153 atoms): 105 to 599 s each on 16 vCPUs (AMD EPYC, Intel Xeon).", "HSE06 single point, 3 runs (153 atoms): 315 to 392 s each on 16 vCPUs (AMD EPYC)."]}